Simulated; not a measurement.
{"formula": "Mg2CoNi2Zn5", "space_group": "P4/mbm", "property": "relaxed structure and formation energy", "method": {"name": "r²SCAN", "program": "dft", "known_error": "On magnetic metals in our tests, it missed measured formation enthalpies by 0.08 eV per atom and volumes by 2% on average. Its competing phases and elements may have used any of our builds. Put on one zero, their energies agreed within 0.13 meV per atom in nine of ten, but about one magnetic run in fifty ended in another state."}, "notes": ["A learned potential took the relaxation's first steps, and DFT finished it. No distortion of lower symmetry was looked for, except any that an order of spins or orbitals brings, so the crystal may be unstable against one.", "The hull is built from a list of measured and predicted phases of these elements, in the same method. Most of those were relaxed by a learned potential and then loosely by DFT, which in a few left the potential's cell as it was.", "In our tests the cohesive energies of 22 transition metals missed by 0.4 eV per atom on average, and a compound carries its elements' errors in proportion.", "The states at the Fermi level are averaged over about 0.1 eV.", "A label such as Zn1 counts that element's sites, in the structure's order.", "Our list of phases has no other structure of this formula, so none was compared.", "r²SCAN puts the magnetic metals Cr, Fe and Co too low in energy beside many of their compounds, so one that has been made can seem unstable, most of all where that element is among its competing phases. In our tests, the formation energies of CoSb, Co₂P, Zr₂Co, HfCo₂, FeGe, FeSi and Cr₃Si lay about 0.1 to 0.2 eV per atom above measured ones, but those of Pt's alloys with Cr or Fe (CrPt₃, FePt, FePt₃ and Fe₃Pt) lay about as far below.", "r²SCAN can give a metal moments that are too large, or that the real one lacks, and can choose the wrong order."], "structure": {"cell": {"a": 8.674, "c": 3.729}, "sites": [["Mg", "4g", 0.1743, 0.6743, 0], ["Co", "2a", 0, 0, 0], ["Ni", "4g", 0.379, 0.879, 0], ["Zn", "2c", 0, 0.5, 0.5], ["Zn", "8j", 0.069, 0.2004, 0.5]], "relaxed_in": "r²SCAN", "before_relaxation": {"source": "a calculated one from the Alexandria database", "space_group": "P4/mbm", "cell": {"a": 8.816, "c": 3.708}, "sites": [["Mg", "4g", 0.1753, 0.6753, 0], ["Co", "2a", 0, 0, 0], ["Ni", "4g", 0.3791, 0.8791, 0], ["Zn", "2c", 0, 0.5, 0.5], ["Zn", "8j", 0.0664, 0.1968, 0.5]]}}, "values": {"formation_energy_eV_per_atom": -0.133, "energy_above_hull_meV_per_atom": 85, "cohesive_energy_eV_per_atom": 2.61, "band_gap_eV": 0.0, "states_at_fermi_level_per_eV_per_atom": 0.31, "unenhanced_sommerfeld_coefficient_mJ_per_K2_per_mol_of_atoms": 0.74, "density_g_per_cm3": 6.53, "volume_Å3_per_atom": 14.03, "magnetic_order": "antiferromagnetic", "kind_of_order_is_decided_in_this_method": true, "net_moment_μB_per_formula_unit": 0.0, "dimensions_of_bonding": 3, "is_polar": false, "nearest_neighbours_Å": {"Ni–Zn": 2.38, "Mg–Ni": 2.51, "Co–Zn": 2.62}, "neighbours": {"Mg": "3 Ni (1 at 2.51 and 2 at 2.60 Å), 10 Zn (2 at 2.84, 4 at 2.91 and 4 at 3.02 Å) and 2 Co at 3.20 Å", "Co": "8 Zn at 2.62 Å and 4 Mg at 3.20 Å", "Ni": "6 Zn (2 at 2.38 and 4 at 2.47 Å) and 3 Mg (1 at 2.51 and 2 at 2.60 Å)", "Zn1": "4 Ni at 2.38 Å, 4 Zn at 2.67 Å and 4 Mg at 2.84 Å", "Zn2": "2 Ni at 2.47 Å, 4 Zn (2 at 2.60, 1 at 2.67 and 1 at 2.83 Å), 2 Co at 2.62 Å and 4 Mg (2 at 2.91 and 2 at 3.02 Å)"}, "shortest_distances_of_other_pairs_Å": {"Ni–Ni": 2.97, "Co–Ni": 3.45, "Mg–Mg": 3.73, "Co–Co": 3.73}, "lowest_mixture_of_other_formulas": [{"formula": "Mg2NiZn3", "space_group": "R-3m", "share_of_atoms": 0.6, "formation_energy_eV_per_atom": -0.253, "structure_is_from": "Alexandria"}, {"formula": "Ni16Zn53", "space_group": "Cmce", "share_of_atoms": 0.186, "formation_energy_eV_per_atom": -0.201, "structure_is_from": "the Materials Project"}, {"formula": "NiZn", "space_group": "P4/mmm", "share_of_atoms": 0.114, "formation_energy_eV_per_atom": -0.254, "structure_is_from": "the Materials Project"}, {"formula": "Co", "share_of_atoms": 0.1}], "energy_above_that_mixture_meV_per_atom": 85}, "notes_on_the_results": {"notes": ["The formation energy is relative to hcp Mg, ferromagnetic fcc Co (lower in r²SCAN than its usual form), ferromagnetic fcc Ni and hcp Zn."]}, "run_times": {"relaxation_and_ground_state": ["The learned potential PET-OMat, first guess at the structure, which DFT may not use (20 atoms): 12 s on 4 vCPUs (AMD EPYC).", "r²SCAN single point, 2 runs (20 atoms): 32 s (192 k-points, light settings) and 35 s (32 k-points, spin-polarised) on 4 vCPUs (Intel Xeon).", "r²SCAN single point, 11 runs (spin-polarised): from 15 s (20 atoms, 192 k-points, light settings) to 3.2 min (40 atoms, 96 k-points, light settings) on 16 vCPUs (Intel Xeon), summing to 13 min.", "r²SCAN relaxation, 3 runs (spin-polarised): from 23 s (20 atoms, 126 k-points, 6 steps) to 3.5 min (40 atoms, 144 k-points, 5 steps) on 16 vCPUs (Intel Xeon), summing to 4.6 min.", "r²SCAN single point with band energies (40 atoms, 144 k-points, bands at 87 k-points, spin-polarised): 4.6 min on 16 vCPUs (Intel Xeon).", "Together these used 5.9 vCPU-hours."]}}